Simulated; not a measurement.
{"formula": "LaSc3(BO3)4", "space_group": "C2/c", "property": "Bader charges", "method": {"name": "r²SCAN, with Bader's analysis of the density", "program": "our DFT code", "known_error": "In our tests on over 100 crystals, our DFT code's and VASP's mean charges of an element differed by 0.01 e in the median, and by about 0.3 e at most, in perchlorates, where our DFT code's match a calculation with all the electrons."}, "notes": ["A Bader charge is not an oxidation state: in a salt it's usually smaller, and in an alloy it also counts how the atoms share the space.", "Our own script averages the atoms' charges, and gives any maximum of the density on a bond between two like atoms of a non-metal or metalloid to those atoms.", "The remaining notes are on the crystal's structure and ground state.", "The gap in r²SCAN is typically 20 to 30% too narrow, by our tests."], "structure": {"cell": {"a": 7.732, "b": 9.886, "c": 12.071, "beta": 105.33}, "sites": [["La", "4e", 0, 0.0372, 0.25], ["Sc", "4e", 0, 0.575, 0.25], ["Sc", "8f", 0.0487, 0.2509, 0.5258], ["B", "8f", 0.2014, 0.3056, 0.2258], ["B", "8f", 0.246, 0.025, 0.0002], ["O", "8f", 0.0684, 0.24, 0.1468], ["O", "8f", 0.0994, 0.0922, 0.9334], ["O", "8f", 0.11, 0.4062, 0.9313], ["O", "8f", 0.1634, 0.2716, 0.7061], ["O", "8f", 0.2025, 0.4428, 0.2417], ["O", "8f", 0.245, 0.1145, 0.4934]], "relaxed_in": "r²SCAN", "starting_structure": "a measured one from the Crystallography Open Database"}, "values": {"mean_charges_e": {"La": 2.27, "Sc": 2.18, "B": 2.42, "O": -1.54}, "mean_basin_volumes_Å3": {"La": 18.4, "Sc": 8.4, "B": 1.5, "O": 14.4}}, "ground_state": {"method": "r²SCAN", "program": "our DFT code", "energy_above_hull_meV_per_atom": 0, "magnetic_order": "none"}, "run_times": {"this_property": ["Our DFT code, r²SCAN single point with Bader charges (40 atoms, 96 k-points): 25 s on 16 vCPUs (AMD EPYC)."]}}